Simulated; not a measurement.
{"formula": "InGa3N4", "space_group": "Cm", "property": "core-level shift in X-ray photoemission", "of": {"line": "Ga 2p", "reference": "gallium, in space group 64"}, "method": {"name": "r²SCAN without spin–orbit coupling, with a core electron taken out of one atom in a supercell of 64 atoms, and the valence electrons relaxed (ΔSCF). Our own script subtracts the reference crystal's result", "program": "VASP 6.6.1, with our DFT code and pydefect 0.10.1 for a charged supercell's images", "known_error": "In our tests on 31 lines of mostly covalent crystals with a gap and no oxygen or halogen, it missed the measured shifts by 0.3 eV on average, usually too high, and by about 0.9 in diamond, AlN and ZnS, while in ionic oxides most shifts were about 1 eV too high."}, "notes": ["The hole leaves the supercell charged. The screening part includes a correction of +0.36 eV for its periodic images, with the electrons' permittivity of 5.9 to 6.2 that our DFT code gives in r²SCAN.", "Counted from the valence band's top, as the known error's measurements of such crystals are too, a shift tells as much of that top as of the atom's charge. Counted from the Fermi level, as most spectra are, the line would lie higher by up to that top's real distance from the conduction band. The top is r²SCAN's, whose error differs between kinds of state, so a small shift between two crystals with unlike tops may be the functional's.", "The sites of Ga are numbered as the structure lists them, and a value without a site is the mean over its atoms.", "A positive shift is a higher binding energy than the reference's. The initial-state part is from the level's depth in the ground state, and the screening part is positive where the hole is screened less well than in the reference. Satellites, vibrations and surfaces are left out.", "The level's depth is from the crystal's own cell, and the screening part from two runs of the supercell with the same settings, with the hole and without. There the hole's atom is a species of its own, and the others may have softer PAW files.", "The reference was calculated at its measured structure.", "The remaining notes are on the crystal's structure and ground state.", "The gap in r²SCAN is typically 20 to 30% too narrow, by our tests."], "values": {"binding_energy_from_the_valence_band_top_eV": 1115.8, "binding_energy_shift_eV": -0.6, "initial_state_part_eV": -2.02, "screening_part_eV": 1.42, "binding_energy_from_the_valence_band_top_by_site_eV": {"Ga1": 1115.82, "Ga2": 1115.71, "Ga3": 1115.87}, "binding_energy_shift_by_site_eV": {"Ga1": -0.58, "Ga2": -0.69, "Ga3": -0.53}, "initial_state_part_by_site_eV": {"Ga1": -2.01, "Ga2": -2.11, "Ga3": -1.95}, "screening_part_by_site_eV": {"Ga1": 1.43, "Ga2": 1.41, "Ga3": 1.42}, "counted_from": "the valence band's top", "reference_counted_from": "the Fermi level"}, "structure": {"cell": {"a": 12.063, "b": 3.266, "c": 5.681, "beta": 117.8}, "sites": [["In", "2a", 0, 0, 0], ["Ga", "2a", 0.2459, 0, 0.5812], ["Ga", "2a", 0.4981, 0, 0.5038], ["Ga", "2a", 0.7542, 0, 0.0913], ["N", "2a", 0.1994, 0, 0.1997], ["N", "2a", 0.4265, 0, 0.7427], ["N", "2a", 0.6864, 0, 0.6925], ["N", "2a", 0.9374, 0, 0.2919]], "relaxed_in": "r²SCAN", "starting_structure": "an ordered model of a disordered alloy, made by putting other elements into a structure from the Materials Project or the Crystallography Open Database and relaxing it with the learned potential PET-OMat"}, "ground_state": {"method": "r²SCAN", "program": "our DFT code", "energy_above_hull_meV_per_atom": 55, "magnetic_order": "none"}, "run_times": {"this_property": ["Our DFT code, r²SCAN DFPT permittivity and Born charges with their ground state (8 atoms, 200 k-points, 1,080-point k-mesh for the density and further k-points of its own for the field's response): 48 s on 16 vCPUs (AMD EPYC).", "pydefect, image-charge correction: 2 s on 4 vCPUs (AMD EPYC).", "Its runs, timed or not, include those on its reference."]}}